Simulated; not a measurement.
{"formula": "C5H6Cl2HgI2N2", "space_group": "P-1", "property": "effective masses", "method": {"name": "r²SCAN+rVV10 without spin–orbit coupling or phonons, as the bare bands' conductivity masses, averaged over each edge's carriers at 300 K", "program": "The DFT code and BoltzTraP2 26.3.1"}, "notes": ["A carrier's mass is the harmonic mean over directions.", "The distance to the next band is the least at one k-point, among the states within 0.1 eV of the edge.", "A density-of-states mass gives the effective density of states at 300 K, and can lie under the conductivity mass where a band isn't parabolic.", "Spin–orbit coupling on its heavy atoms can change the masses markedly.", "Coordinates of k are in the reciprocal axes of the conventional cell.", "The remaining notes are on the crystal's structure and ground state.", "In a crystal of molecules, the gap in r²SCAN+rVV10 was typically 35 to 45% narrower than by G₀W₀ in our tests.", "With spin–orbit coupling a gap in r²SCAN+rVV10 is usually too narrow, so it needn't be nearer the real one than the gap without."], "caution": "Some of these results are doubtful; see the notes after them.", "structure": {"cell": {"a": 6.959, "b": 8.599, "c": 11.004, "alpha": 66.56, "beta": 81.01, "gamma": 79.33}, "sites": [["Hg", "2i", 0.2407, 0.1464, 0.4935], ["C", "2i", 0.2105, 0.1233, 0.1808], ["C", "2i", 0.2536, 0.4325, 0.0694], ["C", "2i", 0.2608, 0.3168, 0.2896], ["C", "2i", 0.276, 0.558, 0.1099], ["C", "2i", 0.3091, 0.5739, 0.3278], ["N", "2i", 0.2447, 0.2848, 0.1814], ["N", "2i", 0.2806, 0.484, 0.2459], ["H", "2i", 0.0608, 0.134, 0.1575], ["H", "2i", 0.2011, 0.6881, 0.3084], ["H", "2i", 0.2317, 0.0246, 0.279], ["H", "2i", 0.2877, 0.4896, 0.4318], ["H", "2i", 0.3152, 0.091, 0.107], ["H", "2i", 0.4572, 0.6086, 0.3058], ["I", "2i", 0.2198, 0.1778, 0.7323], ["I", "2i", 0.2488, 0.7904, 0.5655], ["Cl", "2i", 0.2304, 0.4454, 0.9155], ["Cl", "2i", 0.2849, 0.7672, 0.0169]], "relaxed_in": "r²SCAN+rVV10", "starting_structure": "a measured one from the Crystallography Open Database"}, "values": {"electron_mass_mₑ": 1.7, "electron_masses_by_direction_mₑ": {"at 3° from [01−1]": 0.76, "at 11° from [111]": 3.0, "at 17° from the normal to the bc plane": 7.0}, "electron_density_of_states_mass_mₑ": 2.9, "effective_density_of_conduction_states_at_300_K_per_cm3": 1.2e+20, "conduction_bottom_at": "zone-boundary point k = (0, 0, 0.5)", "distance_to_the_next_conduction_band_eV": 0.0, "hole_mass_mₑ": 3.8, "hole_masses_by_direction_mₑ": {"at 16° from a": 2.0, "at 18° from the normal to the ac plane": 5.1, "at 11° from c": 11}, "hole_density_of_states_mass_mₑ": 3.3, "effective_density_of_valence_states_at_300_K_per_cm3": 1.5e+20, "valence_top_at": "zone-boundary point k = (0.5, 0, 0.5)", "distance_to_the_next_valence_band_eV": 0.03}, "ground_state": {"method": "r²SCAN+rVV10", "program": "dft", "energy_above_hull_meV_per_atom": 312, "magnetic_order": "none"}, "notes_on_the_results": {"on_the_method": {"known_error": "We have no test on crystals of molecules or on bands as narrow as its holes', whose masses depend strongly on the functional, and whose real carriers often hop as small polarons."}}, "run_times": {"this_property": ["r²SCAN+rVV10 single point with band energies, 5 runs (36 atoms, 18 k-points): from 28 s (bands at 51 k-points) to 71 s (bands at 300 k-points) on 16 vCPUs (Intel Xeon), summing to 4.4 min.", "BoltzTraP2, band interpolation and Boltzmann transport (36 atoms, 9 bands, 585 irreducible k-points): 7 s on 4 vCPUs (AMD EPYC).", "Together these used 71 vCPU-minutes."]}}